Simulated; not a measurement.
{"formula": "In4Sn3O12", "space_group": "P1", "property": "surface energy and band edges", "of": {"face": "(0 1 0)", "terminations": ["half a plane of O, with half a plane of In at 0.13 Å and InSnO2 at 0.61 Å beneath it as cut", "half a plane of In, with half a plane of O at 0.17 Å and 4 O at 1.11 Å beneath it as cut"]}, "method": {"name": "r²SCAN on a slab", "program": "dft"}, "notes": ["The cut isn't flat, but goes round some atoms.", "The slab's two sides differ, so its energy and stress are their means, and any pair of numbers is in the order of the terminations.", "The slab is bare and stoichiometric. A learned potential (PET-OMat) chose its cut.", "The values leave out spin–orbit coupling.", "The remaining notes are on the crystal's structure and ground state.", "The gap of an oxide of Zn, Cd, In or tetravalent Sn in r²SCAN is often half the real one."], "caution": "Some of these results are doubtful; see the notes after them.", "values": {"mean_surface_energy_J_per_m2": null, "ionisation_energy_eV": null, "electron_affinity_eV": null}, "structure": {"cell": {"a": 6.214, "b": 6.28, "c": 12.418, "alpha": 99.69, "beta": 99.26, "gamma": 99.4}, "sites": [["In", "1a", 0, 0, 0], ["In", "1a", 0.0014, 0.0001, 0.5053], ["In", "1a", 0.0874, 0.2599, 0.2806], ["In", "1a", 0.2528, 0.5538, 0.0445], ["In", "1a", 0.5366, 0.1795, 0.6495], ["In", "1a", 0.7051, 0.4706, 0.9129], ["In", "1a", 0.7098, 0.4728, 0.4164], ["In", "1a", 0.79, 0.7312, 0.6952], ["Sn", "1a", 0.0821, 0.2639, 0.7804], ["Sn", "1a", 0.2546, 0.5438, 0.5466], ["Sn", "1a", 0.3961, 0.8681, 0.8461], ["Sn", "1a", 0.3989, 0.8659, 0.3477], ["Sn", "1a", 0.5314, 0.1893, 0.147], ["Sn", "1a", 0.7909, 0.7311, 0.1917], ["O", "1a", 0.0806, 0.9118, 0.2917], ["O", "1a", 0.0861, 0.9382, 0.8072], ["O", "1a", 0.2168, 0.2991, 0.6443], ["O", "1a", 0.2191, 0.2773, 0.1373], ["O", "1a", 0.2939, 0.5526, 0.8727], ["O", "1a", 0.2999, 0.5591, 0.3832], ["O", "1a", 0.3417, 0.9788, 0.5006], ["O", "1a", 0.3511, 0.9564, 0.01], ["O", "1a", 0.4379, 0.7722, 0.684], ["O", "1a", 0.4612, 0.7522, 0.1928], ["O", "1a", 0.4808, 0.1815, 0.8179], ["O", "1a", 0.4924, 0.1754, 0.3099], ["O", "1a", 0.5633, 0.452, 0.5561], ["O", "1a", 0.5738, 0.4406, 0.0571], ["O", "1a", 0.7076, 0.8056, 0.8861], ["O", "1a", 0.7156, 0.8106, 0.3901], ["O", "1a", 0.7977, 0.0399, 0.1412], ["O", "1a", 0.808, 0.4504, 0.2523], ["O", "1a", 0.8265, 0.0466, 0.6458], ["O", "1a", 0.8275, 0.4453, 0.7567], ["O", "1a", 0.9671, 0.6919, 0.0608], ["O", "1a", 0.9795, 0.2852, 0.9337], ["O", "1a", 0.9858, 0.6834, 0.5573], ["O", "1a", 0.9874, 0.2875, 0.4392]], "relaxed_in": "r²SCAN", "starting_structure": "a calculated one from the Materials Project", "slab": {"atoms": 114, "thickness_A": 18.2, "surface_cell": {"a": 6.21, "b": 12.42, "gamma": 80.7}}}, "ground_state": {"method": "r²SCAN", "program": "dft", "energy_above_hull_meV_per_atom": 39, "magnetic_order": "none"}, "notes_on_the_results": {"notes": ["As cut, the slab has an electric field inside, from a polar cut or from charge that passes between its sides, and it wasn't relaxed. Another termination of this face needn't have one. Such a field tilts a slab's levels, and makes its energy depend on its thickness. So its figures are unreliable, and none is given as a value.", "The cut breaks 14.4 In–O (2.10 to 2.32 Å) and 6.6 Sn–O (2.09 to 2.32 Å) bonds per nm², besides 1.3 In–O (2.67 Å) contacts, for the two new faces together."], "on_the_method": {"known_error": "None applies, since it gives no value."}}, "run_times": {"this_property": ["The learned potential PET-OMat, first guess at the structure, which DFT may not use (38 atoms): 19 s on 4 vCPUs (AMD EPYC).", "The learned potential PET-OMat, screening and relaxations of candidate slabs, 7 runs: from 10 s (at most 128 atoms) to 15 min (at most 128 atoms, 12 faces) on 16 vCPUs, summing to 37 min.", "r²SCAN single point, 32 runs: from 14 s (38 atoms, 32 k-points) to 10 min (152 atoms, 45 k-points, cell with vacuum) on 16 vCPUs (AMD EPYC), summing to 78 min.", "r²SCAN single point (228 atoms, 27 k-points, cell with vacuum): 12 min on 32 vCPUs (AMD EPYC).", "r²SCAN relaxation in a fixed cell, 6 runs (cell with vacuum, 6 steps): from 37 s (76 atoms, 6 k-points) to 4.8 min (228 atoms, 4 k-points) on 16 vCPUs (AMD EPYC), summing to 13 min.", "r²SCAN single point with band energies, 5 runs: from 13 s (38 atoms, 18 k-points, bands at 1 k-point) to 12 min (228 atoms, 10 k-points, bands at 11 k-points, cell with vacuum) on 16 vCPUs (AMD EPYC), summing to 17 min.", "HSE06 single point with band energies (38 atoms, 24 k-points, bands at 2 k-points): 57 s on 32 vCPUs (AMD EPYC).", "HSE06 single point, 3 runs (cell with vacuum): from 46 s (76 atoms, 2 k-points) to 8.6 min (152 atoms, 3 k-points) on 16 vCPUs (AMD EPYC), summing to 10 min.", "Together these used 48 vCPU-hours.", "These runs were for 8 cuts of its faces together."]}}